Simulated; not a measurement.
{"formula": "Ca3Mg4Si4", "space_group": "Immm", "property": "relaxed structure and formation energy", "method": {"name": "r²SCAN", "program": "dft", "known_error": "On alloys and other crystals with few anions or none in our tests, it missed measured formation enthalpies by 0.05 eV per atom and volumes by 1.5% on average. Its competing phases and elements may have used any of our builds. Put on one zero, their energies agreed within 0.13 meV per atom in nine of ten, but about one magnetic run in fifty ended in another state."}, "notes": ["A learned potential took the relaxation's first steps, and DFT finished it. No distortion of lower symmetry was looked for, except any that an order of spins or orbitals brings, so the crystal may be unstable against one.", "The hull is built from a list of measured and predicted phases of these elements, in the same method. Most of those were relaxed by a learned potential and then loosely by DFT, which in a few left the potential's cell as it was.", "The states at the Fermi level are averaged over about 0.1 eV.", "A label such as Ca1 counts that element's sites, in the structure's order.", "The formation energy is relative to fcc Ca, hcp Mg and diamond Si.", "Our list of phases has no other structure of this formula, so none was compared."], "structure": {"cell": {"a": 4.481, "b": 7.244, "c": 14.842}, "sites": [["Ca", "2a", 0, 0, 0], ["Ca", "4j", 0.5, 0, 0.3851], ["Mg", "8l", 0, 0.2976, 0.3285], ["Si", "4h", 0, 0.1711, 0.5], ["Si", "4i", 0, 0, 0.216]], "relaxed_in": "r²SCAN", "before_relaxation": {"source": "a calculated one from the Alexandria database", "space_group": "Immm", "cell": {"a": 4.494, "b": 7.258, "c": 14.87}, "sites": [["Ca", "2a", 0, 0, 0], ["Ca", "4j", 0.5, 0, 0.3839], ["Mg", "8l", 0, 0.2979, 0.3286], ["Si", "4h", 0, 0.1708, 0.5], ["Si", "4i", 0, 0, 0.2158]]}}, "values": {"formation_energy_eV_per_atom": -0.427, "energy_above_hull_meV_per_atom": 16, "cohesive_energy_eV_per_atom": 3.31, "band_gap_eV": 0.0, "states_at_fermi_level_per_eV_per_atom": 0.11, "unenhanced_sommerfeld_coefficient_mJ_per_K2_per_mol_of_atoms": 0.27, "density_g_per_cm3": 2.27, "volume_Å3_per_atom": 21.9, "magnetic_order": "none", "dimensions_of_bonding": 3, "is_polar": false, "nearest_neighbours_Å": {"Si–Si": 2.48, "Mg–Si": 2.71, "Ca–Si": 3.08}, "neighbours": {"Ca1": "6 Si (2 at 3.21 and 4 at 3.27 Å) and 8 Mg at 3.69 Å", "Ca2": "6 Si (4 at 3.08 and 2 at 3.36 Å), 6 Mg (4 at 3.22 and 2 at 3.49 Å) and 1 Ca at 3.41 Å [2 more Si at 3.92 Å]", "Mg": "4 Si (1 at 2.71, 1 at 2.73 and 2 at 2.76 Å), 3 Mg (1 at 2.93 and 2 at 3.30 Å) and 5 Ca (2 at 3.22, 1 at 3.49 and 2 at 3.69 Å)", "Si1": "1 Si at 2.48 Å, 2 Mg at 2.71 Å and 6 Ca (4 at 3.08 and 2 at 3.27 Å)", "Si2": "6 Mg (2 at 2.73 and 4 at 2.76 Å) and 3 Ca (1 at 3.21 and 2 at 3.36 Å) [2 more Ca at 3.92 Å]"}, "lowest_mixture_of_other_formulas": [{"formula": "CaMgSi", "space_group": "Pnma", "share_of_atoms": 0.727, "formation_energy_eV_per_atom": -0.503, "structure_is_from": "the Materials Project"}, {"formula": "Mg2Si", "space_group": "Fm-3m", "share_of_atoms": 0.182, "formation_energy_eV_per_atom": -0.204, "structure_is_from": "the Materials Project"}, {"formula": "CaSi2", "space_group": "R-3m", "share_of_atoms": 0.091, "formation_energy_eV_per_atom": -0.431, "structure_is_from": "the Materials Project"}], "energy_above_that_mixture_meV_per_atom": 16}, "notes_on_the_results": {"notes": ["The relaxed crystal is itself among the listed phases, one from Alexandria.", "No moments survive from a start with parallel spins.", "It has no gap, as the valence and conduction bands overlap, by at least 0.36 eV."]}, "run_times": {"relaxation_and_ground_state": ["The learned potential PET-MAD, first guess at the structure, which DFT may not use (11 atoms): 11 s on 4 vCPUs (AMD EPYC).", "r²SCAN single point, 3 runs (11 atoms): from 8 s (135 k-points, light settings) to 14 s (135 k-points, spin-polarised, light settings) on 4 vCPUs (AMD EPYC), summing to 33 s.", "r²SCAN single point (11 atoms, 432 k-points): 8 s on 16 vCPUs (AMD EPYC).", "r²SCAN relaxation (11 atoms, 160 k-points, 5 steps): 8 s on 16 vCPUs (AMD EPYC).", "r²SCAN single point with band energies, 2 runs (11 atoms, 192 k-points): 12 s (bands at 175 k-points) and 15 s (bands at 522 k-points) on 16 vCPUs (AMD EPYC).", "r²SCAN single point with band energies, 2 runs (11 atoms, 192 k-points): 15 s (bands at 26 k-points) and 17 s (bands at 24 k-points) on 4 vCPUs (AMD EPYC).", "Together these used 17 vCPU-minutes."]}}